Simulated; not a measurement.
{"formula": "Ca3Si8P14", "space_group": "P2_1/c", "property": "point defect", "of": {"defect": "N on P's site", "site": ["P", "4e", 0.4244, 0.6795, 0.7165]}, "method": {"name": "HSE06 supercell at one k-point, with the atoms held where r²SCAN left them after a search in PBEsol, and corrected for its size", "program": "VASP 6.6.1, with our DFT code for the band gap and the permittivities, and pydefect 0.10.1 for the correction", "known_error": "This sort of defect wasn't checked systematically, but donors' levels deeper than 0.1 eV were 0.3 eV from measured ones on average, and anion vacancies' 0.5 eV."}, "notes": ["An electron that might trap itself beside it wasn't sought. Only the nearest neighbours are listed, so longer bonds may be left out.", "The remaining notes are on the crystal's structure and ground state.", "The gap in r²SCAN is typically 20 to 30% too narrow, by our tests."], "caution": "Some of these results are doubtful; see the notes after them.", "structure": {"cell": {"a": 12.176, "b": 13.566, "c": 6.248, "beta": 90.85}, "sites": [["Ca", "2a", 0, 0, 0], ["Ca", "4e", 0.3322, 0.1542, 0.8254], ["Si", "4e", 0.0834, 0.1872, 0.4632], ["Si", "4e", 0.111, 0.6859, 0.0417], ["Si", "4e", 0.3476, 0.5467, 0.8833], ["Si", "4e", 0.3499, 0.6879, 0.3829], ["P", "4e", 0.141, 0.0537, 0.6422], ["P", "4e", 0.1458, 0.1786, 0.129], ["P", "4e", 0.1628, 0.5471, 0.8732], ["P", "4e", 0.167, 0.6736, 0.3871], ["P", "4e", 0.4088, 0.1031, 0.2876], ["P", "4e", 0.4174, 0.5535, 0.2241], ["P", "4e", 0.4244, 0.6795, 0.7165]], "relaxed_in": "r²SCAN", "starting_structure": "a calculated one from the Materials Project"}, "values": {"host_band_gap_eV": 1.53, "stable_charges": [0, -2], "transition_levels": [{"charges": "0/-2", "above_valence_band_eV": 1.5, "below_conduction_band_eV": 0.03}]}, "ground_state": {"method": "r²SCAN", "program": "our DFT code", "energy_above_hull_meV_per_atom": 0, "magnetic_order": "none"}, "notes_on_the_results": {"notes": ["Charges from +2 to −2 were calculated, in a supercell of 100 atoms whose images lie 12.5 Å apart. There, at one mean-value k-point, away from Γ, VASP relaxed 19 defect structures with PBEsol, and then, with r²SCAN, the best at each charge that the defect held. A relaxation stops, often at its first step in the second functional, once it is predicted to gain under 4 meV more in the first or 8 meV in the second, and that gain is counted. One that runs out of steps may have up to 50 meV left. The size correction (after Kumagai and Oba) uses a static permittivity of 13.0 to 14.6 by axis. Of three sites it is on the one that is lowest at a charge of 0, by 0.21 and 0.46 eV in PBEsol. Its other charges were started only there, and on another site its levels may differ. Of the seven sites that P has, only three were calculated.", "VASP then ran HSE06 on three of the defect's structures and on the perfect cell, with the atoms held. Those are the states that were stable in r²SCAN or might become so, and the hybrid hasn't tested any other charge. The valence-band top is the perfect cell's highest level, moved by r²SCAN's step from its k-point to the true top, and the gap of 1.5 eV is HSE06's by our DFT code.", "As the Fermi level rises through the gap, the defect's charge goes from 0 to −2. (0/−2) lies 1.50 eV above the valence-band top and 0.03 eV below the conduction-band bottom. It takes more than one electron at once (negative U), and there the charge −1 lies at most 0.03 eV higher (as 0 with a free electron). No positive state was found to be stable in the gap (though the crossing (+1/0) lies only 0.08 eV inside the valence band).", "Counting from the valence-band top, the study from r²SCAN's energies, in the same gap, has (+1/0) at 0.02 eV; (0/−2) at 1.49 eV.", "At a charge of 0, it has 3 Si at 1.82 Å, where P had 3 Si at 2.27 Å, and lies 0.6 Å off the site. At a charge of −2, it has 2 Si at 1.70 Å, where P had 3 Si at 2.27 Å (of which 1 Si is now 2.93 Å away), and lies 0.6 Å off the site, and one Si atom has moved 1.1 Å towards the defect's site.", "That near the conduction-band bottom, and at so high a charge, (0/−2) may not lie in the gap at all, given the error of the correction for the cell's size."]}, "run_times": {"this_property": ["Our DFT code, r²SCAN single point (50 atoms, 12 k-points): 9 s on 16 vCPUs (AMD EPYC).", "Our DFT code, HSE06 single point with band energies (50 atoms, 6 k-points, bands at 4 k-points): 3.7 min on 32 vCPUs (AMD EPYC).", "Our DFT code, r²SCAN single point with band energies (50 atoms, 45 k-points, bands at 4 k-points): 20 s on 16 vCPUs (AMD EPYC).", "Our DFT code, r²SCAN DFPT Γ-point phonons, permittivity and Born charges with their ground state (50 atoms, 20 k-points, further k-points of its own for the field's response): 7.1 min on 16 vCPUs (AMD EPYC).", "pydefect, finite-size charge corrections, 19 runs: 2 to 3 s each on 4 vCPUs, summing to 40 s.", "Its runs, timed or not, include those on the perfect crystal, and the semilocal search for the defect's structures."]}}